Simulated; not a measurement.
{"formula": "InCrS3", "space_group": "P2_1/m", "property": "Bader charges", "method": {"name": "r²SCAN+rVV10, with Bader's analysis of the density", "program": "our DFT code", "known_error": "In our tests on over 100 crystals, our DFT code's and VASP's mean charges of an element differed by 0.01 e in the median, and by about 0.3 e at most, in perchlorates, where our DFT code's match a calculation with all the electrons."}, "notes": ["Sites are numbered by element in the order of the structure's list, and are given only where an element's atoms differ by 0.05 e or more.", "A Bader charge is not an oxidation state: in a salt it's usually smaller, and in an alloy it also counts how the atoms share the space.", "Our own script averages the atoms' charges, and gives any maximum of the density on a bond between two like atoms of a non-metal or metalloid to those atoms.", "The remaining notes are on the crystal's structure and ground state.", "Without a U, the gap in r²SCAN+rVV10 of a compound with moments on an open d shell can be several times too narrow.", "r²SCAN+rVV10 can choose the wrong magnetic order, or give one to a crystal that really has none."], "caution": "The crystal's structure or ground state is in some doubt; see the notes after the results.", "structure": {"cell": {"a": 6.442, "b": 3.627, "c": 8.591, "beta": 90.7}, "sites": [["In", "2e", 0.0959, 0.25, 0.2317], ["Cr", "2e", 0.4165, 0.25, 0.8382], ["S", "2e", 0.1208, 0.25, 0.6659], ["S", "2e", 0.4585, 0.25, 0.3177], ["S", "2e", 0.7327, 0.25, -0.0015]], "relaxed_in": "r²SCAN+rVV10", "starting_structure": "a calculated one from the Alexandria database"}, "values": {"mean_charges_e": {"In": 1.37, "Cr": 1.41, "S": -0.93}, "charges_of_unlike_sites_e": {"S1": -0.86, "S2": -0.82, "S3": -1.1}, "mean_basin_volumes_Å3": {"In": 16.2, "Cr": 9.8, "S": 24.8}}, "ground_state": {"method": "r²SCAN+rVV10", "program": "our DFT code", "energy_above_hull_meV_per_atom": 71, "magnetic_order": "antiferromagnetic"}, "notes_on_the_results": {"notes": ["The remaining notes are on the crystal's structure and ground state.", "The crystal's relaxation moved far from the starting structure."]}, "run_times": {"this_property": ["Our DFT code, r²SCAN+rVV10 single point with Bader charges (20 atoms, 90 k-points, spin-polarised): 25 s on 16 vCPUs (AMD EPYC)."]}}